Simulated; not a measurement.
{"material": "amorphous Al₀.₇Mg₀.₃O₀.₉₈N₀.₂₅ on GaN", "family": "amorphous insulators on GaN and silicon carbide", "design": {"channel": "GaN", "host": "Al", "guest": "Mg", "share": 0.3, "nitrogen": 0.2}, "what": "one cell of amorphous Al₀.₇Mg₀.₃O₀.₉₈N₀.₂₅", "formula": "Al40Mg17N14O56", "method": "Quenched from the melt with the learned potential PET-MAD, which also gave the vibrations, and relaxed with its cell in r²SCAN (our DFT code). The gap with vibrations is from one snapshot, so its difference from the gap at rest is noisy. A gap is at Γ. It passes over one filled level for every 20 anions, and up to as many empty ones that are spread over fewer than ten atoms. The optical permittivity is from r²SCAN in VASP.", "check_against_measurements": {"summary": "Barriers for holes were compared with 18 photoemission values from three groups, mostly of simple oxides on GaN. A change of insulator within one group's values was 0.63 eV off, against 1.03 eV for predicting no change, but among the metal oxides alone it was hardly better than predicting no change. Barriers for electrons failed the same check (1.6 eV off, no better than no change), and oxynitrides, the interface's own dipole and the other properties are unchecked.", "properties": {"barrier for holes": {"bar": "missed, with an error in a change of 0.63 eV, where 0.5 was allowed and predicting no change gives 1.03", "least_change_taken_as_resolved": "0.65 eV"}}, "failed": {"barrier for electrons": "an error in a change of 1.63 eV, against a bar of 0.50 and 1.60 for predicting no change"}}, "known_limit": "Against 12 measured cases on GaN and SiC, ten of this method's conduction edges were within about 0.8 eV, as often high as low. MgO's was about 3 eV too low, and that of an oxide of Al and Ti 1.5 eV too high. So a change in the barrier for electrons between insulators was no better than predicting none.", "caveats": ["By our own rule, a cell is partly crystallised if its cations' strongest Bragg peak is over half a perfect crystal's. Glassy ones have 0.15 to 0.4 of it, and some lie between.", "The hybrid's gaps of these glasses can miss those of real films by about 2 eV either way. Silica's is 9.9 eV against a measured 8.9 (Afanas'ev and Stesmans, 2000), and MgO's barriers on GaN are 2.3 eV for holes and 0.1 for electrons, against a measured 1.2 and 2.8 (Supardan and colleagues, 2019)."], "quench_ps": 14.1, "partly_crystallised": false, "gap_ev": {"r2scan": 3.441, "hse06": 4.348, "dielectric_dependent_pbe0": 5.777, "dielectric_dependent_pbe0_with_vibrations": 5.663}, "cations": {"Al": {"anions_around": 4.2, "median_bond_angstrom": 1.816}, "Mg": {"anions_around": 4.647, "median_bond_angstrom": 2.078}}, "largest_force_left_ev_angstrom": 0.04, "structure_from_learned_potential": {"lattice_angstrom": [[11.339, 0.0, 0.0], [0.0, 11.339, 0.0], [0.0, 0.0, 11.339]], "sites_fractional": [["Al", 0.8346, 0.0423, 0.9892], ["Mg", 0.6259, 0.8132, 0.5627], ["Al", 0.9205, 0.1558, 0.7568], ["O", 0.5684, 0.68, 0.4434], ["O", 0.5466, 0.0142, 0.223], ["O", 0.6923, 0.5691, 0.2771], ["Al", 0.8076, 0.2605, 0.1209], ["O", 0.1449, 0.433, 0.5991], ["N", 0.1741, 0.6607, 0.7469], ["O", 0.3104, 0.2183, 0.0677], ["Al", 0.0056, 0.365, 0.9472], ["Al", 0.2962, 0.9333, 0.9417], ["O", 0.9754, 0.1053, 0.0558], ["N", 0.0182, 0.8641, 0.5963], ["Al", 0.2031, 0.1635, 0.3555], ["Al", 0.2321, 0.4542, 0.3518], ["Al", 0.0339, 0.0273, 0.5642], ["O", 0.2847, 0.4543, 0.2015], ["Mg", 0.4461, 0.8557, 0.2076], ["O", 0.7708, 0.2194, 0.7802], ["Mg", 0.3866, 0.7032, 0.769], ["Al", 0.1711, 0.7254, 0.079], ["O", 0.2904, 0.1884, 0.7451], ["Al", 0.0182, 0.3854, 0.2058], ["O", 0.41, 0.0129, 0.0245], ["O", 0.5179, 0.3468, 0.3558], ["O", 0.0193, 0.7213, 0.0621], ["O", 0.9161, 0.0237, 0.849], ["Mg", 0.3979, 0.6889, 0.4961], ["O", 0.3485, 0.5688, 0.3709], ["O", 0.5709, 0.226, 0.9637], ["Al", 0.9747, 0.1014, 0.2205], ["O", 0.9131, 0.7652, 0.8266], ["Mg", 0.5426, 0.5186, 0.3741], ["O", 0.8809, 0.0722, 0.6032], ["Al", 0.9354, 0.5998, 0.0237], ["O", 0.5802, 0.825, 0.0787], ["N", 0.3619, 0.1286, 0.3514], ["O", 0.2906, 0.916, 0.2762], ["O", 0.4882, 0.8231, 0.6797], ["O", 0.4795, 0.8752, 0.3894], ["Al", 0.1917, 0.0713, 0.7797], ["Al", 0.9384, 0.7463, 0.5092], ["O", 0.9839, 0.6125, 0.5727], ["Mg", 0.59, 0.9198, 0.7931], ["Mg", 0.5978, 0.0261, 0.0606], ["Al", 0.8816, 0.8832, 0.2878], ["Al", 0.613, 0.9434, 0.3415], ["N", 0.4683, 0.2807, 0.5713], ["Al", 0.477, 0.726, 0.0044], ["Al", 0.1669, 0.5606, 0.8833], ["Al", 0.1605, 0.9499, 0.2007], ["O", 0.4213, 0.6914, 0.1477], ["O", 0.9443, 0.7549, 0.3535], ["Mg", 0.7789, 0.5335, 0.5791], ["Mg", 0.9827, 0.8628, 0.9656], ["O", 0.7262, 0.2146, 0.4566], ["O", 0.5389, 0.4277, 0.7887], ["Al", 0.4972, 0.4382, 0.6351], ["O", 0.0066, 0.9304, 0.2112], ["O", 0.2398, 0.6107, 0.008], ["Al", 0.784, 0.0726, 0.4794], ["Al", 0.277, 0.3686, 0.0736], ["O", 0.7286, 0.8437, 0.7003], ["O", 0.3764, 0.0317, 0.562], ["O", 0.4259, 0.4079, 0.018], ["Al", 0.026, 0.475, 0.5056], ["Al", 0.3628, 0.9097, 0.6525], ["O", 0.6714, 0.9702, 0.482], ["Al", 0.6062, 0.3053, 0.4823], ["Al", 0.1618, 0.8055, 0.6666], ["N", 0.5111, 0.0866, 0.7711], ["O", 0.6575, 0.7316, 0.8942], ["O", 0.7826, 0.7042, 0.5051], ["Mg", 0.4031, 0.1599, 0.9197], ["Mg", 0.0258, 0.632, 0.2661], ["O", 0.6878, 0.3592, 0.1576], ["Mg", 0.9883, 0.6224, 0.7501], ["O", 0.7263, 0.8344, 0.2926], ["Al", 0.6253, 0.5577, 0.8565], ["Al", 0.5774, 0.3598, 0.0402], ["N", 0.1105, 0.3366, 0.0675], ["Mg", 0.8108, 0.3853, 0.825], ["Mg", 0.3853, 0.101, 0.1784], ["O", 0.0716, 0.1141, 0.6933], ["O", 0.1854, 0.6874, 0.2268], ["Al", 0.769, 0.7203, 0.7857], ["O", 0.6544, 0.4891, 0.994], ["Al", 0.3639, 0.98, 0.4084], ["Al", 0.7038, 0.6948, 0.3674], ["O", 0.2503, 0.3128, 0.4045], ["Al", 0.7213, 0.7843, 0.0327], ["N", 0.3953, 0.5634, 0.6316], ["Al", 0.2461, 0.527, 0.6752], ["O", 0.922, 0.508, 0.1564], ["O", 0.1922, 0.0768, 0.9345], ["O", 0.1908, 0.8783, 0.0543], ["O", 0.7921, 0.6507, 0.0662], ["Al", 0.3998, 0.2657, 0.4195], ["O", 0.6891, 0.0162, 0.9084], ["O", 0.6276, 0.4507, 0.5382], ["Al", 0.6409, 0.1515, 0.8396], ["O", 0.4742, 0.6078, 0.8944], ["O", 0.8307, 0.892, 0.0453], ["O", 0.3871, 0.8093, 0.914], ["N", 0.0068, 0.5225, 0.9022], ["Al", 0.3175, 0.6067, 0.2176], ["O", 0.8572, 0.3383, 0.9917], ["O", 0.8685, 0.0303, 0.3496], ["N", 0.1436, 0.1129, 0.2129], ["Al", 0.4072, 0.4643, 0.8729], ["O", 0.1103, 0.0916, 0.4527], ["O", 0.2813, 0.8097, 0.5579], ["Al", 0.7437, 0.5134, 0.1384], ["O", 0.9977, 0.2896, 0.8079], ["Mg", 0.1585, 0.308, 0.7245], ["O", 0.8885, 0.4083, 0.5224], ["N", 0.0719, 0.4739, 0.3457], ["Al", 0.1416, 0.168, 0.0588], ["Mg", 0.8567, 0.3061, 0.396], ["N", 0.9197, 0.2609, 0.2414], ["Mg", 0.8857, 0.9123, 0.7186], ["Al", 0.4214, 0.1529, 0.6591], ["N", 0.7608, 0.5596, 0.7591], ["O", 0.751, 0.12, 0.0978], ["N", 0.2437, 0.9213, 0.7654], ["N", 0.2577, 0.4385, 0.8222]]}, "structure_after_r2scan": {"lattice_angstrom": [[11.177, -0.148, 0.143], [-0.148, 11.494, -0.274], [0.143, -0.274, 11.415]], "sites_fractional": [["Al", 0.8324, 0.0395, 0.9785], ["Mg", 0.6353, 0.8121, 0.5698], ["Al", 0.9126, 0.1594, 0.746], ["O", 0.5691, 0.6846, 0.4475], ["O", 0.5573, 0.0174, 0.2321], ["O", 0.6899, 0.5672, 0.2799], ["Al", 0.7987, 0.2633, 0.1153], ["O", 0.1392, 0.4329, 0.5903], ["N", 0.1714, 0.6595, 0.7448], ["O", 0.317, 0.2197, 0.0877], ["Al", 0.0071, 0.3633, 0.9412], ["Al", 0.3038, 0.9332, 0.9402], ["O", 0.9841, 0.079, 0.0528], ["N", 0.0179, 0.8667, 0.6042], ["Al", 0.2007, 0.1631, 0.3578], ["Al", 0.2343, 0.4558, 0.3453], ["Al", 0.0364, 0.0255, 0.5694], ["O", 0.2874, 0.4618, 0.1956], ["Mg", 0.4432, 0.8619, 0.2028], ["O", 0.7614, 0.2206, 0.772], ["Mg", 0.3871, 0.701, 0.7643], ["Al", 0.1787, 0.7261, 0.0818], ["O", 0.2869, 0.1916, 0.7411], ["Al", 0.0149, 0.3874, 0.1998], ["O", 0.4144, 0.0128, 0.0359], ["O", 0.5169, 0.3459, 0.3584], ["O", 0.0224, 0.7179, 0.0786], ["O", 0.905, 0.0404, 0.8389], ["Mg", 0.3989, 0.6917, 0.5002], ["O", 0.3528, 0.5718, 0.368], ["O", 0.5698, 0.2267, 0.9619], ["Al", 0.9633, 0.1047, 0.2148], ["O", 0.9122, 0.7577, 0.828], ["Mg", 0.5411, 0.5178, 0.3846], ["O", 0.8862, 0.086, 0.5935], ["Al", 0.9355, 0.6011, 0.0274], ["O", 0.5848, 0.8329, 0.0823], ["N", 0.3601, 0.1283, 0.3569], ["O", 0.2856, 0.9177, 0.2793], ["O", 0.4863, 0.8212, 0.6729], ["O", 0.4748, 0.8751, 0.3826], ["Al", 0.1943, 0.072, 0.7835], ["Al", 0.942, 0.7472, 0.515], ["O", 0.9841, 0.6148, 0.5706], ["Mg", 0.5764, 0.9165, 0.7997], ["Mg", 0.604, 0.0146, 0.0662], ["Al", 0.8877, 0.882, 0.3001], ["Al", 0.6151, 0.9382, 0.3441], ["N", 0.4663, 0.2786, 0.5719], ["Al", 0.489, 0.7296, 0.9944], ["Al", 0.1622, 0.5636, 0.8762], ["Al", 0.1615, 0.9568, 0.2068], ["O", 0.423, 0.6956, 0.136], ["O", 0.9538, 0.7612, 0.3612], ["Mg", 0.778, 0.5351, 0.5777], ["Mg", 0.9994, 0.8836, 0.0329], ["O", 0.7228, 0.2123, 0.4533], ["O", 0.5325, 0.4256, 0.7841], ["Al", 0.4938, 0.4373, 0.6339], ["O", 0.0067, 0.9197, 0.2068], ["O", 0.2408, 0.62, 0.994], ["Al", 0.7846, 0.077, 0.4785], ["Al", 0.2781, 0.3642, 0.0765], ["O", 0.7253, 0.8375, 0.7146], ["O", 0.3744, 0.0269, 0.5624], ["O", 0.4188, 0.4042, 0.0048], ["Al", 0.0247, 0.4785, 0.4991], ["Al", 0.3633, 0.9093, 0.6524], ["O", 0.6765, 0.9665, 0.4839], ["Al", 0.6049, 0.3051, 0.4802], ["Al", 0.1584, 0.8032, 0.6738], ["N", 0.5014, 0.0814, 0.7709], ["O", 0.654, 0.7188, 0.9067], ["O", 0.7843, 0.7048, 0.5061], ["Mg", 0.4032, 0.1555, 0.9321], ["Mg", 0.031, 0.6359, 0.2659], ["O", 0.6791, 0.3623, 0.1502], ["Mg", 0.9807, 0.6158, 0.7516], ["O", 0.7322, 0.8297, 0.2954], ["Al", 0.6222, 0.5504, 0.8547], ["Al", 0.5725, 0.3625, 0.0316], ["N", 0.1118, 0.3309, 0.0605], ["Mg", 0.8132, 0.3836, 0.822], ["Mg", 0.4058, 0.1122, 0.1875], ["O", 0.0744, 0.1105, 0.6989], ["O", 0.1943, 0.6882, 0.226], ["Al", 0.7657, 0.7158, 0.7915], ["O", 0.6544, 0.4881, 0.9898], ["Al", 0.3624, 0.9824, 0.4082], ["Al", 0.7054, 0.6943, 0.3697], ["O", 0.2497, 0.3169, 0.3953], ["Al", 0.725, 0.7809, 0.0388], ["N", 0.3961, 0.5611, 0.6249], ["Al", 0.2426, 0.5263, 0.6686], ["O", 0.9184, 0.5054, 0.153], ["O", 0.2105, 0.0831, 0.938], ["O", 0.193, 0.8797, 0.0553], ["O", 0.7913, 0.6517, 0.0752], ["Al", 0.3962, 0.2674, 0.4231], ["O", 0.6807, 0.0169, 0.9067], ["O", 0.6261, 0.4517, 0.5356], ["Al", 0.6361, 0.1468, 0.8375], ["O", 0.4689, 0.6059, 0.8887], ["O", 0.8282, 0.8939, 0.033], ["O", 0.4095, 0.8198, 0.9058], ["N", 0.002, 0.5196, 0.9034], ["Al", 0.327, 0.6117, 0.219], ["O", 0.8578, 0.3279, 0.9867], ["O", 0.8695, 0.0344, 0.3437], ["N", 0.1345, 0.1153, 0.2177], ["Al", 0.3972, 0.4644, 0.8671], ["O", 0.1154, 0.0858, 0.4569], ["O", 0.2776, 0.8041, 0.5634], ["Al", 0.7413, 0.5137, 0.1392], ["O", 0.9909, 0.296, 0.7951], ["Mg", 0.1565, 0.3053, 0.7126], ["O", 0.8847, 0.4111, 0.5144], ["N", 0.0721, 0.4768, 0.3388], ["Al", 0.1457, 0.1649, 0.0644], ["Mg", 0.8542, 0.3041, 0.3904], ["N", 0.9139, 0.2625, 0.2313], ["Mg", 0.8914, 0.9012, 0.7395], ["Al", 0.4202, 0.1522, 0.6596], ["N", 0.7598, 0.5567, 0.7573], ["O", 0.7552, 0.1187, 0.0941], ["N", 0.2449, 0.9207, 0.7724], ["N", 0.2494, 0.4414, 0.8095]]}, "run_times": ["r²SCAN and HSE06 on the channel's crystal in our DFT code (4 atoms): 11 s on 16 vCPUs (Intel Xeon).", "melt, quench and vibrations of the glass with PET-MAD, 6 runs (127 atoms): 2,707 to 2,852 s each on 4 vCPUs (AMD EPYC).", "r²SCAN relaxation of the glass in our DFT code, 6 runs (127 atoms): 159 to 229 s each on 16 vCPUs (AMD EPYC, Intel Xeon).", "levels of the glass in our DFT code, once with HSE06 and twice with dielectric-dependent PBE0, 6 runs (127 atoms): 179 to 374 s each on 16 vCPUs (AMD EPYC).", "melt and quench of the insulator on the channel with PET-MAD, 10 runs (310 atoms): 842 to 1,916 s each on 16 vCPUs (AMD EPYC, Intel Xeon).", "r²SCAN relaxation of the stack in our DFT code, 10 runs (400 atoms): 292 to 769 s each on 16 vCPUs (AMD EPYC, Intel Xeon)."]}